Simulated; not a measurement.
{"formula": "Bi2Se3", "space_group": "Pnma", "property": "point defect", "of": {"defect": "Pb on Bi's site", "site": ["Bi", "4c", 0.0147, 0.25, 0.171]}, "method": {"name": "DD-RSH-CAM supercell at one k-point, with the atoms held where r²SCAN+rVV10 left them after a search in PBEsol, and corrected for its size", "program": "VASP 6.6.1, with our DFT code for the band gap and the permittivities, and pydefect 0.10.1 for the correction", "known_error": "Four deep acceptors' levels were 0.4 to 1.2 eV deeper than measured."}, "notes": ["Charges from +3 to −1 were calculated, in a supercell of 60 atoms whose images lie 11.5 Å apart. There, at one mean-value k-point, away from Γ, VASP relaxed 13 defect structures with PBEsol, and then, with r²SCAN+rVV10, the best at each charge that the defect held. A relaxation stops, often at its first step in the second functional, once it is predicted to gain under 4 meV more in the first or 8 meV in the second, and that gain is counted. One that runs out of steps may have up to 50 meV left. The size correction (after Kumagai and Oba) uses a static permittivity of 19 to 109 by axis. Of two sites it is on the one that is lowest at a charge of −1, by 0.02 eV in PBEsol. Its other charges were started only there, and on another site its levels may differ.", "Spin–orbit coupling is left out, and could move a level in the 6p shell of Pb by half an eV or more, though hardly one in its 6s shell.", "Only the nearest neighbours are listed, so longer bonds may be left out.", "The remaining notes are on the crystal's structure and ground state.", "A real form can lie above another if it is made at high pressure or temperature. DFT can also misrank two forms, as r²SCAN puts rutile above anatase, and hcp Co above bcc.", "Without spin–orbit coupling, the gap in r²SCAN+rVV10 of a compound of Pb, Bi or Po can be far wider than the real one, as it is in PbTe and Bi₂Te₃.", "With spin–orbit coupling a gap in r²SCAN+rVV10 is usually too narrow, so it needn't be nearer the real one than the gap without."], "caution": "The crystal's structure or ground state is in some doubt; see the notes after the results.", "values": {"host_band_gap_eV": 1.47, "stable_charges": [1, -1], "transition_levels": [{"charges": "+1/-1", "above_valence_band_eV": 0.5, "below_conduction_band_eV": 0.96}]}, "structure": {"cell": {"a": 11.963, "b": 4.121, "c": 11.541}, "sites": [["Bi", "4c", 0.0147, 0.25, 0.171], ["Bi", "4c", 0.3449, 0.25, 0.9614], ["Se", "4c", 0.0534, 0.25, 0.633], ["Se", "4c", 0.2161, 0.25, 0.3027], ["Se", "4c", 0.3745, 0.25, 0.5531]], "relaxed_in": "r²SCAN+rVV10", "starting_structure": "a measured one from the Crystallography Open Database"}, "ground_state": {"method": "r²SCAN+rVV10", "program": "our DFT code", "energy_above_hull_meV_per_atom": 11, "magnetic_order": "none"}, "notes_on_the_results": {"notes": ["VASP then ran DD-RSH-CAM on three of the defect's structures and on the perfect cell, with the atoms held. Those are the states that were stable in r²SCAN or might become so, and the hybrid hasn't tested any other charge. The valence-band top is the perfect cell's highest level, moved by r²SCAN's step from its k-point to the true top, and the gap of 1.5 eV is DD-RSH-CAM's by our DFT code. These values leave out spin–orbit coupling, which narrows the ground state's gap by 0.48 eV. DD-RSH-CAM's share of exact exchange falls from 100% at short range to 7% at long range, which is the inverse of the crystal's electronic permittivity, and is half way between at 0.4 Å.", "As the Fermi level rises through the gap, the defect's charge goes from +1 to −1. (+1/−1) lies 0.50 eV above the valence-band top and 0.96 eV below the conduction-band bottom. It takes more than one electron at once (negative U), and there the charge 0 lies 0.30 eV higher.", "Counting from the valence-band top, the study from r²SCAN+rVV10's energies, in HSE06's gap of 1.5 eV, has (+1/−1) at 0.41 eV. That puts (+1/−1) 1.12 eV below HSE06's conduction-band bottom.", "At a charge of −1, it has 7 Se at 2.95 to 3.53 Å, where Bi had 7 Se at 2.80 to 3.59 Å. At a charge of +1, it has 7 Se at 2.91 to 3.29 Å, where Bi had 6 Se at 2.80 to 3.17 Å, and lies 0.4 Å off the site, and 2 Se atoms have moved 0.7 to 0.8 Å off their sites.", "The remaining notes are on the crystal's structure and ground state.", "The crystal lies 11 meV per atom above another structure of this formula, a measured one (COD 9011965) in space group R-3m.", "The ground state's band edges weren't searched for again with spin–orbit coupling, so its gap with that may be too wide."]}, "run_times": {"this_property": ["Our DFT code, r²SCAN DFPT permittivity and Born charges with their ground state (20 atoms, 40 k-points, further k-points of its own for the field's response): 2.7 min on 16 vCPUs (AMD EPYC).", "Our DFT code, RPA@r²SCAN dielectric matrix at one q-point with its ground state (20 atoms, 2 k-points, 2,373 empty bands, 100 eV screening cutoff): 1.8 min on 16 vCPUs (AMD EPYC).", "Our DFT code, DD-RSH-CAM single point (20 atoms, 32 k-points): 4.0 min on 32 vCPUs (AMD EPYC).", "Our DFT code, DD-RSH-CAM's screened stand-in single point with band energies (20 atoms, 32 k-points, bands at 5 k-points): 5.9 min on 32 vCPUs (AMD EPYC).", "Our DFT code, r²SCAN single point (20 atoms, 20 k-points): 21 s on 4 vCPUs (AMD EPYC).", "Our DFT code, r²SCAN single point (20 atoms, 84 k-points): 16 s on 16 vCPUs (AMD EPYC).", "Our DFT code, r²SCAN single point with band energies, 4 runs (20 atoms, 20 k-points): from 13 s (bands at 22 k-points) to 20 s (bands at 55 k-points) on 16 vCPUs (AMD EPYC), summing to 68 s.", "Our DFT code, r²SCAN single point with band energies (20 atoms, 32 k-points, bands at 4 k-points): 22 s on 4 vCPUs (AMD EPYC).", "Our DFT code, HSE06 single point with band energies (20 atoms, 32 k-points, bands at 5 k-points): 4.8 min on 32 vCPUs (AMD EPYC).", "Our DFT code, r²SCAN DFPT Γ-point phonons, permittivity and Born charges with their ground state (20 atoms, 40 k-points, further k-points of its own for the field's response): 4.8 min on 16 vCPUs (AMD EPYC).", "pydefect, finite-size charge corrections, 14 runs: 2 to 4 s each on 4 vCPUs, summing to 37 s.", "Its runs, timed or not, include those on the perfect crystal, and the semilocal search for the defect's structures."]}}